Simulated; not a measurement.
{"subject": "A step of wet etching: the Ga–O bond of Ga(OH)F(H₂O)–OGa(OH)₂(H₂O), attacked in water by HF with H₃O⁺, with 3 further water molecules", "context": "The cluster is a free molecule that stands for one site of Ga₂O₃, with no lattice to hold it. A metal starts with at most four neighbours here, fewer than it has in many solids, and so may react far more easily than its film. Its levels include its uptake of water, which is taken to be fast, so they aren't like for like with a nonmetal's. It can take up only the case's own few waters, which it shares with any second metal, so it may still have too few. The etchant is met in acidified HF. Clusters and etchants are crossed systematically, so this needn't be a workable etch, and one step's rate isn't a film's etch rate.", "cluster_smiles": "[OH][Ga]([OH])(<-[OH2])[O:2][Ga:1]([OH])(<-[OH2])[F]", "etchant_smiles": "[FH:3].[OH3+]", "numbered_atoms": "1 is the centre, 2 leaves it, and 3 or an atom like it attacks. Protons on N, O, S and halogens are free to move, so the names are of the starting forms.", "total_charge": 1, "method": {"search": "A learned potential (OrbMol-v2), with a correction for the solvent that we fitted to DFT, searched at random for the complexes, intermediates and saddles, with protons passing directly or by way of the other molecules. It kept only paths on which the named etchant breaks the named bond, though a water may bind the centre too, and which leave the cluster's other bonds whole. So an attack by another of the molecules, on another bond or on a capping group may be faster. It also left out structures with a further bridge to a metal, which can be much lower. Most of that search ran on a quicker network that we taught to copy the potential, which then refined the lowest. A second search tried more of the waters on each metal, and other ways of sharing them and their protons, at the minima and saddles of the likelier paths, and a third did so again at those that then seemed to decide the barrier. DFT converged those that seemed clearly lower, and ωB97M-V chose among them. B3LYP-D4 binds each of a metal's ligands about 10 kJ/mol more weakly than ωB97M-V. That, and its liking for H₃O⁺, were then allowed for in choosing those forms, the paths and the side wells. All structures are closed shells, so no path by way of radicals, or of the solid's own electrons and holes, was searched.", "structures_and_vibrations": "B3LYP-D4 in PySCF, in a C-PCM continuum of water with SMD's radii (but at least 2 Å for metals), then converged the lowest candidates, followed each saddle downhill to both its ends by relaxations in short steps, and gave the vibrations, by differences of its forces. Its basis is def2-SVP on H to F, and def2-TZVP on heavier atoms without the main groups' f functions, with diffuse functions on N, chalcogens and halogens. Every structure, vibration and energy here is from DFT or beyond. ", "energies": "Final energies are single points by PySCF, in the def2-TZVPD basis with density fitting, in SMD's continuum of water at 25 °C, with SMD18's radii for Br and I and at least 2 Å for each metal. Elements past Kr have def2's scalar-relativistic core potentials, and there is no other relativity, no spin–orbit coupling and no counterpoise correction. The second continuum is C-PCM, with 1.2 times the van der Waals radii (1.32 Å for H, and at least 2.4 Å for metals) and no surface tensions. The values in a vacuum are on the same structures. There most ions with two or more negative charges don't bind their last electrons, which only the basis holds in. CCSD(T) is a composite estimate of its basis limit in a vacuum, with ωB97M-V's solvation energy added: Hartree–Fock in quadruple zeta, MP2's correlation extrapolated from triple and quadruple zeta (both by PySCF), and Psi4's DLPNO-CCSD(T) less its local MP2 in triple zeta, with its normal cut-offs, but for a tight one on pairs and looser ones on triples. The bases are jun-cc-pV(n+d)Z for H, B to F and Al to Cl, cc-pwCVnZ for the d block, and aug-cc-pwCVnZ less its highest diffuse shell for the heavier p block, with core potentials from Cu on. The d block's outer cores and the heavier p block's d shells are correlated, and other cores are frozen. On 14 small reactions of ours, the local approximation was 0.014 eV (0.6% of their mean size) from canonical CCSD(T) on average, and at most 0.04 eV (3%), and bound every complex a little too weakly.", "charges_and_bond_orders": "Charges, Wiberg's bond orders (both in intrinsic atomic orbitals) and frontier levels are ωB97M-V's in SMD. Atoms are numbered by their lines in that point's own structure, and angles are in degrees.", "free_energies": "A free energy adds to each method's energy the zero-point and thermal terms of a rigid rotor and harmonic oscillator, with Grimme's free-rotor entropy for soft modes, at 1 mol/L. Each state is the lowest arrangement that was found for it, with no symmetry number or entropy of conformers, so values are for one bond. Changes of conformer and of hydrogen bonds, the moves of protons away from an intermediate's centre or within the reactants' and products' complexes, and a metal's uptake of water are all taken to be fast.", "barriers_and_rates": "The barrier is the largest rise in free energy along the path, from the separate reactants, their complex, or any intermediate that is reached before that rise's top. B3LYP-D4, with estimated thermal terms, judges which minima off the path are so reached. But where such a minimum seemed deep enough to raise the barrier, and its way in lay within about 30 kJ/mol of that top, ωB97M-V at 25 °C settles it for all methods. Every method's barrier is along the path that is lowest by ωB97M-V, which needn't be its own lowest. Rates are Eyring's, with no tunnelling or recrossing. The continuum is that of pure water at 25 °C at every temperature, which is a rough stand-in for a hot or concentrated bath, and its own entropy is counted in the energy. Bringing molecules together costs a gas's entropy here, so a barrier from the separate reactants probably grows too fast with temperature, by roughly 15 kJ/mol in 100 K, and these rates give no reliable activation energy."}, "known_errors": "These calculations missed their check against measurements, in every method. On 31 measured rates of molecules in water, ωB97M-V's barriers are 13 kJ/mol (17%) off on average, which is over a hundredfold in rate. It orders 49 of 53 clearly different pairs of molecules' rates rightly, but its differences are about as far off as the measured ones are large. Against 19 etch rates of Si, Ge and their compounds, each taken as one site's barrier, it's 27 kJ/mol (30%) off, and orders only 16 of 21 clear pairs rightly, so it doesn't predict selectivities. Its 22 activation energies are 30 kJ/mol (51%) too low on average. No molecule tested an oxidation, fluoride's attack on Si, or any bond of Si or Ge but Si–O, and nothing tested HfO₂, ZrO₂, a low-k film or any III–V compound but AlN. For metals, ωB97M-V's barriers are 15 kJ/mol (29%) too low on average for eight exchanges on dissolved Al and Ga. Against nine etch rates of metals' oxides they are 44 (54%) too low, and order only 8 of 14 clear pairs rightly. In our own tests, three new searches in place of the one, with an earlier and less thorough way of following them up, moved 102 barriers by 4 kJ/mol (6%) on average, 13 of them by over 10, and by at most 26. Converging and vibrating the structures again in a triple-zeta basis on every atom moved 21 smaller cases' barriers by 1.2 kJ/mol (1.4%) on average, and by at most 4. The forces leave out the grid's response. Adding it, on a finer grid, moved 34 structures' free energies by 0.3 kJ/mol on average (0.4% of a typical barrier), and by at most 3.", "separate_reactants": {"about": "The zero of every level is the cluster alone at 1 mol/L, and the etchant together with its waters at 1 mol/L, each in the continuum. That leaves out the coming together of HF and H₃O⁺ from a dilute bath, whose free energy is +21 kJ/mol by ωB97M-V at 1 mol/L, from three waters round each. The cluster's form has OH(Ga) and OH(Ga)(Ga) in place of the named form's O(Ga)(Ga) and OH₂(Ga), since none was found that is clearly lower by ωB97M-V. Its metal has taken up no more water there, so the other levels include any that it then binds.", "cluster": {"centre": "Ga6", "centre's_charge": 1.46, "centre's_neighbours": [{"atoms": "Ga6–O5", "group": "OH(Ga), which leaves", "length_ang": 1.92, "bond_order": 0.47, "charge": -0.82, "hydrogen_bonds_accepted": 0}, {"atoms": "Ga6–O7", "group": "OH", "length_ang": 1.855, "bond_order": 0.61, "charge": -0.85, "hydrogen_bonds_accepted": 1, "angle_from_the_leaving_atom": 100}, {"atoms": "Ga6–O8", "group": "OH", "length_ang": 1.824, "bond_order": 0.72, "charge": -0.93, "hydrogen_bonds_accepted": 0, "angle_from_the_leaving_atom": 113}, {"atoms": "Ga6–F9", "group": "F", "length_ang": 1.818, "bond_order": 0.58, "charge": -0.64, "hydrogen_bonds_accepted": 0, "angle_from_the_leaving_atom": 103}], "highest_filled_eV": -11.099, "lowest_empty_eV": 0.247}, "etchant_with_its_waters": {"molecules": "HF + H₃O⁺ + 3 H₂O", "highest_filled_eV": -12.274, "imaginary_modes_counted_as_real_per_cm": ["30i"]}}, "mechanism": "binding first: the metal takes a new group, beside its waters or in place of one, and the bond breaks afterwards", "lowest_path_found": [{"point": "the reactants' complex", "molecules": "Ga₂H₁₃O₈F²⁺ + F⁻ + 2 H₂O", "free_energy_at_25_C_kJ_per_mol": {"ωB97M-V": -57.5, "PBE0-D3(BJ)": -42.5, "r²SCAN-D4": -59.1, "LC-ωPBE-D3(BJ)": -44.8, "ωB97M-V in C-PCM": -61.7}, "energy_without_thermal_terms_by_ωB97M-V_kJ_per_mol": -151.8, "centre": "Ga6", "centre's_charge": 1.38, "centre's_neighbours": [{"atoms": "Ga6–O5", "group": "OH(Ga), which leaves", "length_ang": 1.971, "bond_order": 0.42, "charge": -0.82, "hydrogen_bonds_accepted": 0}, {"atoms": "Ga6–O7", "group": "OH₂", "length_ang": 2.04, "bond_order": 0.37, "charge": -0.7, "hydrogen_bonds_accepted": 0, "angle_from_the_leaving_atom": 85}, {"atoms": "Ga6–O8", "group": "OH₂", "length_ang": 2.029, "bond_order": 0.38, "charge": -0.69, "hydrogen_bonds_accepted": 0, "angle_from_the_leaving_atom": 87}, {"atoms": "Ga6–F9", "group": "F", "length_ang": 1.844, "bond_order": 0.54, "charge": -0.65, "hydrogen_bonds_accepted": 0, "angle_from_the_leaving_atom": 171}, {"atoms": "Ga6–O11", "group": "OH₂", "length_ang": 2.006, "bond_order": 0.41, "charge": -0.7, "hydrogen_bonds_accepted": 0, "angle_from_the_leaving_atom": 96}, {"atoms": "Ga6–O14", "group": "OH₂", "length_ang": 2.069, "bond_order": 0.34, "charge": -0.67, "hydrogen_bonds_accepted": 0, "angle_from_the_leaving_atom": 85}]}, {"point": "saddle 1", "what": "Between the two ends of its descents, Ga6–F10 forms.", "unstable_mode_per_cm": "50i", "that_mode_mostly_changes": ["Ga6–F10"], "free_energy_at_25_C_kJ_per_mol": {"ωB97M-V": -49.9, "PBE0-D3(BJ)": -31.7, "r²SCAN-D4": -49.7, "LC-ωPBE-D3(BJ)": -35.9, "ωB97M-V in C-PCM": -57.3}, "energy_without_thermal_terms_by_ωB97M-V_kJ_per_mol": -131.9, "centre": "Ga6", "centre's_charge": 1.41, "centre's_neighbours": [{"atoms": "Ga6–O5", "group": "OH(Ga), which leaves", "length_ang": 1.902, "bond_order": 0.49, "charge": -0.81, "hydrogen_bonds_accepted": 0}, {"atoms": "Ga6–O8", "group": "OH", "length_ang": 1.855, "bond_order": 0.61, "charge": -0.88, "hydrogen_bonds_accepted": 1, "angle_from_the_leaving_atom": 105}, {"atoms": "Ga6–F9", "group": "F", "length_ang": 1.844, "bond_order": 0.52, "charge": -0.61, "hydrogen_bonds_accepted": 1, "angle_from_the_leaving_atom": 102}, {"atoms": "Ga6–F10", "group": "FH", "length_ang": 2.985, "bond_order": 0.06, "charge": -0.61, "hydrogen_bonds_accepted": 0, "angle_from_the_leaving_atom": 77}, {"atoms": "Ga6–O11", "group": "OH", "length_ang": 1.823, "bond_order": 0.73, "charge": -0.92, "hydrogen_bonds_accepted": 0, "angle_from_the_leaving_atom": 115}]}, {"point": "intermediate 1", "what": "an intermediate with the bond whole, and a new group other than water on the metal", "molecules": "Ga₂H₁₃O₈F₂⁺ + 2 H₂O", "free_energy_at_25_C_kJ_per_mol": {"ωB97M-V": -80.5, "PBE0-D3(BJ)": -55.9, "r²SCAN-D4": -79.0, "LC-ωPBE-D3(BJ)": -60.4, "ωB97M-V in C-PCM": -92.6}, "energy_without_thermal_terms_by_ωB97M-V_kJ_per_mol": -177.1, "centre": "Ga6", "centre's_charge": 1.39, "centre's_neighbours": [{"atoms": "Ga6–O5", "group": "OH(Ga), which leaves", "length_ang": 1.976, "bond_order": 0.42, "charge": -0.82, "hydrogen_bonds_accepted": 0}, {"atoms": "Ga6–O7", "group": "OH₂", "length_ang": 2.079, "bond_order": 0.33, "charge": -0.68, "hydrogen_bonds_accepted": 0, "angle_from_the_leaving_atom": 86}, {"atoms": "Ga6–O8", "group": "OH₂", "length_ang": 2.046, "bond_order": 0.36, "charge": -0.7, "hydrogen_bonds_accepted": 0, "angle_from_the_leaving_atom": 87}, {"atoms": "Ga6–F9", "group": "F", "length_ang": 1.853, "bond_order": 0.53, "charge": -0.66, "hydrogen_bonds_accepted": 0, "angle_from_the_leaving_atom": 172}, {"atoms": "Ga6–F10", "group": "F", "length_ang": 1.895, "bond_order": 0.46, "charge": -0.62, "hydrogen_bonds_accepted": 1, "angle_from_the_leaving_atom": 89}, {"atoms": "Ga6–O11", "group": "OH₂", "length_ang": 2.036, "bond_order": 0.38, "charge": -0.69, "hydrogen_bonds_accepted": 0, "angle_from_the_leaving_atom": 94}], "imaginary_modes_counted_as_real_per_cm": ["81i"]}, {"point": "saddle 2", "what": "Between the two ends of its descents, H31 moves from O14 to O5.", "unstable_mode_per_cm": "531i", "that_mode_mostly_changes": ["O14–H31", "O5–H31"], "free_energy_at_25_C_kJ_per_mol": {"ωB97M-V": -44.2, "PBE0-D3(BJ)": -26.4, "r²SCAN-D4": -52.8, "LC-ωPBE-D3(BJ)": -28.7, "ωB97M-V in C-PCM": -49.7}, "energy_without_thermal_terms_by_ωB97M-V_kJ_per_mol": -126.7, "centre": "Ga6", "centre's_charge": 1.39, "centre's_neighbours": [{"atoms": "Ga6–O5", "group": "OH₂(Ga), which leaves", "length_ang": 2.105, "bond_order": 0.32, "charge": -0.7, "hydrogen_bonds_accepted": 0}, {"atoms": "Ga6–O7", "group": "OH₂", "length_ang": 2.006, "bond_order": 0.4, "charge": -0.7, "hydrogen_bonds_accepted": 0, "angle_from_the_leaving_atom": 89}, {"atoms": "Ga6–O8", "group": "OH₂", "length_ang": 2.003, "bond_order": 0.4, "charge": -0.71, "hydrogen_bonds_accepted": 0, "angle_from_the_leaving_atom": 86}, {"atoms": "Ga6–F9", "group": "F", "length_ang": 1.855, "bond_order": 0.53, "charge": -0.66, "hydrogen_bonds_accepted": 0, "angle_from_the_leaving_atom": 175}, {"atoms": "Ga6–F10", "group": "F", "length_ang": 1.88, "bond_order": 0.49, "charge": -0.64, "hydrogen_bonds_accepted": 1, "angle_from_the_leaving_atom": 89}, {"atoms": "Ga6–O11", "group": "OH₂", "length_ang": 2.076, "bond_order": 0.34, "charge": -0.67, "hydrogen_bonds_accepted": 0, "angle_from_the_leaving_atom": 84}], "other_changing_bonds": [{"atoms": "Ga2–O5", "length_ang": 2.157, "bond_order": 0.3}, {"atoms": "O5–H31", "length_ang": 1.194, "bond_order": 0.43}, {"atoms": "O14–H31", "length_ang": 1.229, "bond_order": 0.4}]}, {"point": "intermediate 2", "what": "an intermediate with the bond whole, and a new group other than water on the metal", "molecules": "Ga₂H₁₃O₈F₂⁺ + 2 H₂O", "free_energy_at_25_C_kJ_per_mol": {"ωB97M-V": -45.6, "PBE0-D3(BJ)": -24.3, "r²SCAN-D4": -48.2, "LC-ωPBE-D3(BJ)": -28.0, "ωB97M-V in C-PCM": -41.6}, "energy_without_thermal_terms_by_ωB97M-V_kJ_per_mol": -140.7, "centre": "Ga6", "centre's_charge": 1.4, "centre's_neighbours": [{"atoms": "Ga6–O5", "group": "OH₂(Ga), which leaves", "length_ang": 2.336, "bond_order": 0.21, "charge": -0.64, "hydrogen_bonds_accepted": 0}, {"atoms": "Ga6–O7", "group": "OH₂", "length_ang": 1.995, "bond_order": 0.41, "charge": -0.71, "hydrogen_bonds_accepted": 0, "angle_from_the_leaving_atom": 82}, {"atoms": "Ga6–O8", "group": "OH₂", "length_ang": 2.0, "bond_order": 0.4, "charge": -0.7, "hydrogen_bonds_accepted": 0, "angle_from_the_leaving_atom": 86}, {"atoms": "Ga6–F9", "group": "F", "length_ang": 1.843, "bond_order": 0.54, "charge": -0.66, "hydrogen_bonds_accepted": 0, "angle_from_the_leaving_atom": 178}, {"atoms": "Ga6–F10", "group": "F", "length_ang": 1.873, "bond_order": 0.5, "charge": -0.63, "hydrogen_bonds_accepted": 1, "angle_from_the_leaving_atom": 85}, {"atoms": "Ga6–O11", "group": "OH₂", "length_ang": 2.001, "bond_order": 0.4, "charge": -0.7, "hydrogen_bonds_accepted": 0, "angle_from_the_leaving_atom": 84}]}, {"point": "saddle 3", "what": "Between the two ends of its descents, Ga6–O5 breaks.", "unstable_mode_per_cm": "110i", "that_mode_mostly_changes": ["O5–Ga6"], "free_energy_at_25_C_kJ_per_mol": {"ωB97M-V": -43.1, "PBE0-D3(BJ)": -29.3, "r²SCAN-D4": -48.2, "LC-ωPBE-D3(BJ)": -31.8, "ωB97M-V in C-PCM": -44.9}, "energy_without_thermal_terms_by_ωB97M-V_kJ_per_mol": -129.1, "centre": "Ga6", "centre's_charge": 1.45, "centre's_neighbours": [{"atoms": "Ga6–O5", "group": "OH₂(Ga), which leaves", "length_ang": 3.343, "bond_order": 0, "charge": -0.68, "hydrogen_bonds_accepted": 0}, {"atoms": "Ga6–O7", "group": "OH₂", "length_ang": 1.955, "bond_order": 0.45, "charge": -0.69, "hydrogen_bonds_accepted": 0, "angle_from_the_leaving_atom": 69}, {"atoms": "Ga6–O8", "group": "OH₂", "length_ang": 1.994, "bond_order": 0.41, "charge": -0.7, "hydrogen_bonds_accepted": 0, "angle_from_the_leaving_atom": 81}, {"atoms": "Ga6–F9", "group": "F", "length_ang": 1.817, "bond_order": 0.58, "charge": -0.64, "hydrogen_bonds_accepted": 0, "angle_from_the_leaving_atom": 175}, {"atoms": "Ga6–F10", "group": "F", "length_ang": 1.88, "bond_order": 0.49, "charge": -0.62, "hydrogen_bonds_accepted": 1, "angle_from_the_leaving_atom": 85}, {"atoms": "Ga6–O11", "group": "OH₂", "length_ang": 1.945, "bond_order": 0.46, "charge": -0.72, "hydrogen_bonds_accepted": 0, "angle_from_the_leaving_atom": 74}]}, {"point": "the products' complex", "molecules": "GaH₈O₄F₂⁺ + GaH₅O₄ + 2 H₂O", "free_energy_at_25_C_kJ_per_mol": {"ωB97M-V": -64.2, "PBE0-D3(BJ)": -48.6, "r²SCAN-D4": -64.5, "LC-ωPBE-D3(BJ)": -50.5, "ωB97M-V in C-PCM": -70.7}, "energy_without_thermal_terms_by_ωB97M-V_kJ_per_mol": -149.8, "centre": "Ga6", "centre's_charge": 1.4, "centre's_neighbours": [{"atoms": "Ga6–O5", "group": "OH₂(Ga), which leaves", "length_ang": 4.019, "bond_order": 0, "charge": -0.7, "hydrogen_bonds_accepted": 0}, {"atoms": "Ga6–O7", "group": "OH₂", "length_ang": 2.001, "bond_order": 0.4, "charge": -0.7, "hydrogen_bonds_accepted": 0}, {"atoms": "Ga6–O8", "group": "OH₂", "length_ang": 2.022, "bond_order": 0.39, "charge": -0.7, "hydrogen_bonds_accepted": 0}, {"atoms": "Ga6–F9", "group": "F", "length_ang": 1.855, "bond_order": 0.52, "charge": -0.67, "hydrogen_bonds_accepted": 0}, {"atoms": "Ga6–F10", "group": "F", "length_ang": 1.889, "bond_order": 0.45, "charge": -0.6, "hydrogen_bonds_accepted": 1}, {"atoms": "Ga6–O11", "group": "OH₂", "length_ang": 2.013, "bond_order": 0.4, "charge": -0.69, "hydrogen_bonds_accepted": 0}, {"atoms": "Ga6–O14", "group": "OH₂", "length_ang": 2.083, "bond_order": 0.33, "charge": -0.68, "hydrogen_bonds_accepted": 0}]}], "barrier": {"at_25_C_kJ_per_mol": {"ωB97M-V": 37.3, "PBE0-D3(BJ)": 31.6, "r²SCAN-D4": 30.8, "LC-ωPBE-D3(BJ)": 32.4, "ωB97M-V in C-PCM": 51.0}, "range_over_the_methods_kJ_per_mol": 20.2, "that_range_as_percent_of_ωB97M-V's_barrier": 54, "by_ωB97M-V_it_runs": "from intermediate 1 to saddle 3", "its_parts_by_ωB97M-V_kJ_per_mol": {"energy_in_a_vacuum": 92.1, "the_continuum": -44.1, "zero_point_energy": -10.6, "thermal_enthalpy": -1.2, "minus_T_times_entropy": 1.1}, "the_same_rise_by_the_structures'_B3LYP-D4_kJ_per_mol": 26.8}, "rates": [{"celsius": 25, "barrier_by_ωB97M-V_kJ_per_mol": 37.3, "log10_of_the_rate_per_second_with_1_mol_per_L_of_etchant_with_its_parts_together": {"ωB97M-V": 6.3, "PBE0-D3(BJ)": 7.3, "r²SCAN-D4": 7.4, "LC-ωPBE-D3(BJ)": 7.1, "ωB97M-V in C-PCM": 3.9}}, {"celsius": 80, "barrier_by_ωB97M-V_kJ_per_mol": 37.7, "log10_of_the_rate_per_second_with_1_mol_per_L_of_etchant_with_its_parts_together": {"ωB97M-V": 7.3, "PBE0-D3(BJ)": 8.2, "r²SCAN-D4": 8.2, "LC-ωPBE-D3(BJ)": 8.1, "ωB97M-V in C-PCM": 5.3}}], "net_reaction": {"about": "That bond's reaction with the neutral reagent, between separate molecules in the continuum with no explicit water, each at 1 mol/L but for water, which is pure. The form of [OH][Ga]([OH])(<-[OH2])[O][Ga]([OH])(<-[OH2])[F] that is used has OH(Ga) and OH(Ga)(Ga) in place of the named form's O(Ga)(Ga) and OH₂(Ga), since none was found that is clearly lower by ωB97M-V. Against eight measured equilibria, ωB97M-V's net reactions are 28 kJ/mol (109%) too favourable for the four in which HF replaces a borate's OH, and 6 (47%) off on average for the rest. Against the NBS tables (Wagman et al., J. Phys. Chem. Ref. Data 11, Suppl. 2, 1982), ωB97M-V in SMD hydrates a lone HF 14 kJ/mol (43%) too weakly, and a water 4 kJ/mol (16%) too strongly, which by itself makes the side with HF too high.", "smiles": "F + [OH][Ga]([OH])(<-[OH2])[O][Ga]([OH])(<-[OH2])[F] >> [OH][Ga](<-[OH2])([F])[F] + [OH][Ga]([OH])([OH])<-[OH2]", "free_energy_at_25_C_kJ_per_mol": {"ωB97M-V": -0.5, "PBE0-D3(BJ)": 5.8, "r²SCAN-D4": 3.1, "LC-ωPBE-D3(BJ)": 2.4, "CCSD(T)": -1.2, "ωB97M-V in C-PCM": 10.5}, "energy_without_thermal_terms_by_ωB97M-V_kJ_per_mol": 15.4}, "other_saddles_or_held_points": {"about": "These are the structures' own B3LYP-D4 energies, with no thermal terms, above the reactants' complex. None is on the paths above.", "list": [{"between": ["the products' complex", "intermediate 1"], "is_a_saddle": true, "energy_kJ_per_mol": 24.0, "changing_bonds_ang": ["O–Ga 2.44", "O–H 1.15", "O–H 1.28"]}]}, "starts_in_the_search": 10513, "series": ["M(OH)F(H₂O)–OM(OH)₂(H₂O), in which what changes is the element M", "Ga(OH)F(H₂O)–OGa(OH)₂(H₂O) with each etchant"], "structures_ang": {"the separate cluster": ["O 0.891 -0.747 2.674", "Ga -0.085 0.346 1.592", "O -1.341 1.393 2.392", "O 1.098 1.487 0.544", "O -0.865 -0.582 0.114", "Ga -0.437 -0.618 -1.757", "O 0.762 0.796 -1.840", "O 0.236 -2.221 -2.307", "F -2.008 -0.177 -2.559", "H 1.490 -1.316 2.167", "H -1.280 1.352 3.359", "H 0.961 2.441 0.674", "H -1.562 -1.206 0.376", "H 1.567 0.588 -2.339", "H -0.465 -2.820 -2.608", "H 1.038 1.284 -0.482"], "the reactants' complex": ["O -1.926 1.878 -2.573", "Ga -0.956 0.790 -1.488", "O 0.583 -0.032 -2.122", "O -2.216 -0.448 -0.755", "O -0.268 1.592 0.081", "Ga 1.024 0.867 1.382", "O -0.465 1.119 2.753", "O 2.281 0.610 -0.190", "F 2.321 0.479 2.634", "F -2.071 -0.570 1.733", "O 0.417 -1.041 1.254", "O -1.868 -2.903 -1.558", "O 0.761 -2.431 -0.990", "O 1.603 2.839 1.627", "H -1.362 2.482 -3.080", "H 0.749 0.124 -3.064", "H -2.136 -1.407 -1.076", "H -2.206 -0.478 0.273", "H -0.221 0.871 3.660", "H 1.787 0.354 -1.027", "H 2.962 -0.069 -0.046", "H 1.581 3.388 0.824", "H -0.566 -1.080 1.417", "H -0.855 2.259 0.471", "H 0.610 -1.575 0.431", "H -0.904 -2.959 -1.353", "H -2.297 -3.551 -0.979", "H 1.571 -2.938 -1.152", "H 0.801 -1.626 -1.570", "H -1.227 0.515 2.476", "H 2.493 2.940 2.005"], "saddle 1": ["O -1.717 -0.723 -0.969", "Ga -0.718 -0.216 0.712", "O 0.824 2.923 1.929", "O -0.632 -2.034 1.303", "O 1.082 -0.374 -0.080", "Ga 1.562 -1.256 -1.695", "O -0.235 1.932 -2.408", "O 0.015 -2.111 -2.258", "F 1.754 0.161 -2.859", "F 0.750 -3.512 0.083", "O 3.178 -2.099 -1.658", "O -0.840 1.708 0.130", "O -2.585 0.005 1.577", "O 0.025 0.438 2.496", "H -2.024 0.018 -1.516", "H 1.747 3.098 1.683", "H -1.504 -2.432 1.439", "H 0.104 -2.843 0.649", "H 0.521 1.337 -2.620", "H -0.019 -2.970 -1.801", "H -1.121 -1.303 -1.569", "H 0.672 -0.170 2.892", "H 3.145 -2.890 -1.099", "H 1.634 0.402 0.107", "H 0.553 3.672 2.484", "H -0.263 2.310 0.659", "H -0.585 1.833 -0.839", "H -2.578 0.461 2.436", "H -3.232 0.479 1.027", "H 0.041 2.816 -2.695", "H 0.445 1.339 2.460"], "intermediate 1": ["O 1.705 1.148 3.056", "Ga 1.038 0.723 1.401", "O 1.239 1.695 -0.192", "O 2.821 -0.305 1.014", "O 0.112 -0.884 0.925", "Ga 0.148 -1.857 -0.795", "O -0.392 -3.533 0.311", "O -1.838 -1.393 -0.959", "F -0.031 -2.905 -2.312", "F 1.997 -2.192 -0.547", "O 0.636 -0.207 -1.883", "O -0.801 2.950 -1.470", "O -2.365 1.122 -0.329", "O -0.834 1.530 1.815", "H 1.047 1.604 3.600", "H 2.149 1.997 -0.333", "H 3.233 -0.660 1.818", "H 2.637 -1.087 0.420", "H 0.059 -3.618 1.168", "H -2.071 -0.435 -0.765", "H -2.196 -1.600 -1.838", "H -1.487 1.398 1.068", "H 0.905 0.585 -1.312", "H -0.750 -0.958 1.362", "H -0.089 0.101 -2.451", "H -0.612 2.893 -2.419", "H 0.005 2.589 -1.020", "H -3.299 1.381 -0.305", "H -1.893 1.806 -0.885", "H -0.243 -4.372 -0.158", "H -0.828 2.481 2.012"], "saddle 2": ["O -0.528 -2.255 1.034", "Ga -0.101 -0.541 1.638", "O -1.258 0.856 1.153", "O 1.419 -0.192 2.610", "O 0.884 -0.255 -0.259", "Ga -0.069 -0.361 -2.133", "O -1.575 0.726 -1.374", "O -0.873 -2.069 -1.463", "F -0.914 -0.606 -3.766", "F 0.903 1.155 -2.675", "O 1.574 -1.514 -2.662", "O 0.052 3.218 1.062", "O -1.123 -0.788 3.476", "O 1.863 1.953 -0.351", "H -0.808 -2.212 -0.441", "H -2.068 0.885 1.684", "H -1.527 0.837 -0.356", "H 2.180 -0.018 2.038", "H -1.626 1.617 -1.757", "H -1.803 -2.176 -1.717", "H -1.202 -2.696 1.573", "H 1.639 2.081 -1.300", "H 2.167 -1.085 -3.303", "H 1.617 -0.895 -0.293", "H 1.358 -2.387 -3.032", "H 0.352 3.477 1.947", "H -0.485 2.392 1.194", "H -2.027 -1.142 3.412", "H -0.662 -1.359 4.114", "H 1.233 2.538 0.179", "H 1.408 0.818 -0.235"], "intermediate 2": ["O -0.863 -1.741 0.834", "Ga -0.123 -0.316 1.801", "O -0.962 1.341 1.634", "O 1.468 -0.494 2.698", "O 0.835 0.187 -0.096", "Ga -0.444 0.688 -1.986", "O -1.215 2.069 -0.772", "O -1.781 -0.614 -1.268", "F -1.495 1.084 -3.447", "F 0.997 1.793 -2.446", "O 0.476 -0.906 -2.772", "O -1.143 -0.881 3.540", "O 0.619 -2.900 -1.115", "O 2.178 2.398 -0.127", "H -1.441 -2.321 1.353", "H -1.735 1.438 2.210", "H -1.158 1.824 0.235", "H 2.216 -0.196 2.161", "H -0.797 2.939 -0.877", "H -2.645 -0.205 -1.097", "H -1.512 -1.110 -0.415", "H 3.144 2.327 -0.093", "H 0.567 -1.711 -2.154", "H 1.447 -0.535 -0.325", "H 1.367 -0.702 -3.101", "H -0.912 -0.372 4.336", "H -2.114 -0.864 3.487", "H 0.139 -2.561 -0.315", "H 1.520 -3.100 -0.818", "H 1.945 2.429 -1.082", "H 1.423 1.009 0.015"], "saddle 3": ["O -0.344 -1.606 1.197", "Ga 0.101 0.082 1.896", "O -0.939 1.509 1.263", "O 1.368 0.286 3.215", "O 1.329 0.375 0.305", "Ga -0.782 0.048 -2.266", "O 0.722 -1.192 -2.414", "O -1.587 -1.280 -1.016", "F -1.963 -0.281 -3.607", "F 0.309 1.316 -3.124", "O -1.506 1.462 -1.143", "O -1.287 -0.286 3.506", "O 1.297 -2.817 -0.524", "O 1.771 2.469 -1.193", "H -0.824 -2.171 1.821", "H -1.722 1.679 1.806", "H 0.973 -1.843 -1.657", "H 2.219 0.537 2.827", "H 1.537 -0.760 -2.719", "H -2.521 -1.097 -0.825", "H -1.124 -1.421 -0.109", "H 1.339 3.280 -0.883", "H -1.273 1.469 -0.096", "H 1.909 -0.327 -0.024", "H -1.289 2.345 -1.485", "H -1.250 0.374 4.218", "H -2.221 -0.336 3.243", "H 0.776 -2.435 0.233", "H 2.228 -2.776 -0.256", "H 1.249 2.178 -1.978", "H 1.504 1.222 -0.210"], "the products' complex": ["O -0.552 -0.993 1.970", "Ga -0.243 0.677 2.715", "O -1.487 1.844 2.006", "O 0.041 0.877 4.501", "O 1.430 1.040 1.748", "Ga -0.619 0.570 -1.678", "O -1.489 1.977 -0.552", "O 0.335 -0.791 -2.828", "F -2.088 0.529 -2.810", "F 0.990 0.760 -0.706", "O -1.345 -0.887 -0.494", "O 1.295 -2.831 -1.550", "O 1.692 -2.264 1.065", "O 0.135 2.089 -2.888", "H -1.135 -1.555 2.503", "H -1.454 2.730 2.397", "H -2.410 2.132 -0.817", "H 0.653 0.211 4.848", "H -1.481 1.915 0.473", "H -0.223 -1.125 -3.550", "H 0.697 -1.605 -2.334", "H -0.173 2.051 -3.810", "H -1.047 -0.917 0.478", "H 1.298 0.959 0.747", "H -1.193 -1.778 -0.850", "H 0.705 -3.601 -1.575", "H 1.424 -2.628 -0.583", "H 0.897 -1.803 1.432", "H 2.412 -1.621 1.151", "H 1.106 2.129 -2.931", "H 1.827 1.910 1.922"]}, "run_times": ["search by a learned potential (OrbMol-v2) plus a model of solvation (31 atoms): 921 s on 32 vCPUs (AMD EPYC).", "convergence of saddles, with the descents to their ends, by B3LYP-D4 in C-PCM water, in PySCF, 9 runs (31 atoms): 521 to 1,895 s each on 16 vCPUs (AMD EPYC, Intel Xeon).", "relaxation of the lowest candidates by B3LYP-D4 in C-PCM water, in PySCF, 9 runs (31 atoms): 288 to 1,056 s each on 16 vCPUs (AMD EPYC, Intel Xeon).", "search by a learned potential (OrbMol-v2) plus a model of solvation, 8 runs (15 to 31 atoms): 115 to 1,767 s each on 16 vCPUs (AMD EPYC, Intel Xeon).", "vibrations by B3LYP-D4 in C-PCM water, in PySCF, 9 runs (31 atoms): 1,041 to 1,242 s each on 32 vCPUs (AMD EPYC, Intel Xeon).", "def2-TZVPD single points in PySCF, in four functionals in SMD water, and in ωB97M-V also in C-PCM and a vacuum, 15 runs (31 atoms): 864 to 1,508 s each on 8 vCPUs (AMD EPYC, Intel Xeon).", "relaxation of the lowest candidates by B3LYP-D4 in C-PCM water, in PySCF, 2 runs (16 atoms): 171 to 326 s each on 8 vCPUs (AMD EPYC, Intel Xeon).", "vibrations by B3LYP-D4 in C-PCM water, in PySCF, 2 runs (16 atoms): 312 to 379 s each on 16 vCPUs (AMD EPYC).", "def2-TZVPD single points in PySCF, in four functionals in SMD water, and in ωB97M-V also in C-PCM and a vacuum, 6 runs (2 to 16 atoms): 11 to 445 s each on 4 vCPUs (AMD EPYC, Intel Xeon).", "relaxation of the lowest candidates by B3LYP-D4 in C-PCM water, in PySCF, 9 runs (2 to 15 atoms): 12 to 165 s each on 4 vCPUs (AMD EPYC, Intel Xeon).", "vibrations by B3LYP-D4 in C-PCM water, in PySCF, 4 runs (2 to 15 atoms): 7 to 311 s each on 4 vCPUs (AMD EPYC).", "search by a learned potential (OrbMol-v2) plus a model of solvation, 3 runs (2 to 10 atoms): 11 to 220 s each on 4 vCPUs (AMD EPYC)."]}